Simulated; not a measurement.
{"title": "I• breaking the Ge–Ge back bond of (*Ge)(*GeH)₂GeI, on Ge(110), with one H on each top Ge atom", "sort": "a radical's attack on a back bond", "process": "chemical etching, by neutral molecules or atoms in a vacuum, with no ions, light or solvent", "equation": "(*Ge)(*GeH)₂GeI + I(g) → (*GeH)₂GeI₂ + *Ge•", "notation": "A star marks an atom that is bound to the rest of the solid, a dot a dangling bond, and (g) one molecule or atom in the gas.", "surface": "Ge(110), with one H on each top Ge atom. On the reacting Ge atom, I took the place of H.", "molecules": ["I, iodine atom"], "series": [{"series": "A radical breaks one of a surface atom's bonds (the etchant: I; the surface: Ge(110), with one H on each top Ge atom; the site: 1; the atom's end groups: I; the atom's bonds to the solid: 3; the atom that the radical attacks: the reacting one; the kind of bond: one to the solid)", "what_changes": "the bond", "here": "to *Ge (a back bond)"}, {"series": "A radical breaks one of a surface atom's bonds (the etchant: I; the atom's end groups: I; the atom's bonds to the solid: 3; the atom that the radical attacks: the reacting one; the kind of bond: one to the solid)", "what_changes": "the surface and its site, and where an atom has unlike bonds the one that breaks", "here": "Ge(110), with one H on each top Ge atom; site 1; (*Ge)(*GeH)₂GeI; bond to *Ge (a back bond)"}, {"series": "A radical breaks one of a surface atom's bonds (the etchant: I; the surface: Ge(110), with one H on each top Ge atom; the site: 1; the atom's end groups at first: I; the atom that the radical attacks: the reacting one; the kind of bond: one to the solid; the earlier steps' gas: HI)", "what_changes": "the number of earlier steps on that atom, and where an atom has unlike bonds the one that breaks", "here": "0, (*Ge)(*GeH)₂GeI, bond to *Ge (a back bond)"}, {"series": "A radical breaks one of a surface atom's bonds (the etchant: X; the surface: Ge(110), with one H on each top Ge atom; the site: 1; the bond: to *Ge (a back bond); the atom's end groups: X; the atom's bonds to the solid: 3; the atom that the radical attacks: the reacting one)", "what_changes": "the halogen X", "here": "I"}], "method": {"slab": "The slab was cut from the bulk crystal, with 5 atomic layers and an H-capped back. The lowest layer and its H are held. For this record DFT relaxed all but the 24 held atoms of the slab's 84 (Ge₆₀H₂₃I), in a periodic cell of 12.00 by 11.31 Å at 90° (1.36 nm²) that is 27.5 Å high.", "dft": "Plane-wave PAW DFT, with a cutoff of 510 eV (around which the plane waves fade out), a 2×2 mesh of k-points shifted from Γ by 0.5 and 0.5 of a step, Gaussian smearing of 0.01 eV and a dipole correction. Each gas is one molecule in a box, at the same cutoff. Structures were converged on r²SCAN+rVV10's own forces, to 0.03 eV/Å unless a doubt says otherwise, by our optimiser, in which a learned potential only chooses the next point. Each energy is then a single point with a search for lower electronic states, magnetic ones included. The values in HSE06-D3(BJ), rev-vdW-DF2 and RPBE are such single points on r²SCAN+rVV10's structures, and not those methods' own minima or saddles. RPBE has no dispersion term, so can put a state that dispersion binds, as it does a large adsorbed molecule, far too high.", "search": "Paths were searched with the potential PET-MAD (PET-MAD-S 1.6, learned from r²SCAN without spin), with D3(BJ) added. From 1 choice of reacting atoms it relaxed 80 poses with the bonds half made, tried to climb from 1 of them to saddles, and drove the bonds from 26 other starts, and found 0 paths. The lowest paths, if any, were then tried in DFT. Each saddle has a negative curvature in DFT, and was followed down on both sides. A lower path, or another reaction altogether, may exist. Any barrier between the gas and the path's start wasn't searched for in DFT. Beside those counts, a second search from 21 new starts, with another learned potential, offered DFT one further path. Paths that begin after some other reaction were refused. The lowest product was also sought by a second search, from new starts. Products with no other broken bond were also sought from every side of the bond. DFT also relaxed an adsorbed form that an earlier search had met on this surface, for this step or another. That gave the adsorbed complex, in which the gas lies 5.0 Å from the nearest of the surface's reacting atoms. The searches for paths gave DFT none of this step. In a further try DFT led the etchant to the bond along 5 open lines, which PET-MAD had helped to choose. On a line, one of the etchant's atoms was held near points 0.2 Å apart while the rest relaxed roughly, and was then let go. Saddles were sought freely from the humps of any line that ended as asked. Of 5 starts, 3 gave the step's new bonds with no other change, and 2 took the etchant to another atom or bond. On 1 line of the former, the saddle that was found led elsewhere. The path that is given came from that try.", "clusters": "A value “on a cluster” is the slab's in HSE06-D3(BJ), plus the named method's less HSE06-D3(BJ)'s on H19Ge10I2, which is cut from each structure around the reacting atoms, with H on its 14 cut bonds. A gas is its own cluster. Those runs are the DFT code's, all-electron and scalar-relativistic, with the functionals in x2c-TZVPPall with added diffuse functions, and with no counterpoise correction. Whatever the cluster leaves out, such as most of a molecule's binding by dispersion, stays the hybrid's. As a test of the cut, the change from r²SCAN+rVV10 to HSE06-D3(BJ) in the reaction energy differs by 0.06 eV between cluster and slab, or 10% of that value.", "zero_point_terms": "They are harmonic, from the vibrations of 12 atoms at and around the reacting bonds, with all the others held.", "warnings": "The optimiser's points go through the program's interface for dynamics, which can warn of a trajectory's energy whenever the search jumps to an unrelated structure. A real change of electronic state at a given structure shows against its single point, and is then listed as a doubt."}, "known_errors": ["For five abstractions of H from silanes and germane by H or Br atoms in the gas, whose measured activation energies are 0.03 to 0.22 eV, r²SCAN+rVV10 and HSE06-D3(BJ) gave no barrier, and CCSD(T) on r²SCAN+rVV10's paths was 67% too low, so all missed our mark. The highest step of one atom's removal didn't predict the measured activation energies of eight whole etches of Si and SiO₂, and missed our mark. Three of those, all by halogens or their atoms, had a stage for which no path to a stable product was found, and the other five were off by 0.8 eV on average (about 80%).", "In a random 44 steps with a whole barrier, a harder search from another seed moved that by a mean 0.04 eV (3%), and lowered no highest saddle by over 0.05 eV, but in two it found only a barrier 0.3 or 0.5 eV (5 or 48%) higher. Of eight with a partial or stray path, it lowered one by 1.05 eV (75% of those barriers' mean). Of 11 with no barrier, it gave a saddle in one. ", "Energies are electronic ones, extrapolated to no smearing, with no zero-point, thermal or entropy terms and no spin–orbit coupling. They hold for this slab and coverage, and the slab's size wasn't varied for this case.", "A radical's barrier depends on the side from which it comes, and even a harder search can miss the best side. "], "doubts": ["Semilocal DFT spreads an unpaired electron too widely, which usually lowers a radical's barriers, and can remove them.", "Spin–orbit coupling is left out. It lowers a free halogen atom more than a bound one, so energies from the gas are too low, slightly for Cl and most for I."], "reacting_bonds": {"mechanism_searched": "The radical binds to the reacting Ge atom, and the bond parts. An attack on the bond's other atom is another step.", "site_and_mechanism": "directly", "bonds_to_form": ["Ge49–I85"], "bonds_to_break": ["Ge49–Ge45"]}, "outcome": "One saddle was found on the path. In the adsorbed complex I85 is partly bonded to H73, at 1.91 Å. That counts as adsorption, since Ge50–H73 only stretches from 1.54 to 1.73 Å. A free etchant may well be drawn to another atom first.", "values": [{"quantity": "barrier", "definition": "The energy of the saddle less that of the adsorbed complex. The path itself starts 0.09 eV above the latter, and no barrier between those two was calculated.", "eV": {"r²SCAN+rVV10": 0.54, "HSE06-D3(BJ)": 0.63, "rev-vdW-DF2": 0.38, "RPBE": 0.56, "ωB97M-V on a cluster": null}, "agreement": "The slab's 3 methods with dispersion span 0.25 eV, or 46% of r²SCAN+rVV10's value.", "zero_point_term_to_add_eV": {"r²SCAN+rVV10": 0.07}}, {"quantity": "saddle's energy from the gas", "definition": "The energy of the saddle less that of the reactants apart. It's negative where the saddle lies below the gas's level.", "eV": {"r²SCAN+rVV10": -0.15, "HSE06-D3(BJ)": -0.09, "rev-vdW-DF2": -0.41, "RPBE": 0.14, "ωB97M-V on a cluster": null}, "agreement": "The slab's 3 methods with dispersion agree on the sign, and span 0.32 eV, or 213% of r²SCAN+rVV10's value. RPBE, without dispersion, has the opposite sign to r²SCAN+rVV10.", "zero_point_term_to_add_eV": {"r²SCAN+rVV10": 0.0}}, {"quantity": "reverse barrier", "definition": "The energy of the saddle less that of the path's end.", "eV": {"r²SCAN+rVV10": 0.46, "HSE06-D3(BJ)": 0.56, "rev-vdW-DF2": 0.31, "RPBE": 0.45, "ωB97M-V on a cluster": null}, "agreement": "The slab's 3 methods with dispersion span 0.25 eV, or 54% of r²SCAN+rVV10's value.", "zero_point_term_to_add_eV": {"r²SCAN+rVV10": -0.01}}, {"quantity": "adsorption energy", "definition": "The energy of the adsorbed complex less that of the reactants apart. It's negative where the gas binds, before it reacts. Only places near the reacting sites were searched.", "eV": {"r²SCAN+rVV10": -0.68, "HSE06-D3(BJ)": -0.72, "rev-vdW-DF2": -0.79, "RPBE": -0.41, "ωB97M-V on a cluster": -0.39}, "agreement": "The slab's 3 methods with dispersion agree on the sign, and span 0.11 eV, or 16% of r²SCAN+rVV10's value. RPBE, without dispersion, has the same sign as r²SCAN+rVV10.", "zero_point_term_to_add_eV": {"r²SCAN+rVV10": -0.07}}, {"quantity": "reaction energy", "definition": "The energy of the path's end less that of the reactants apart. It's negative where the step releases energy. The product is the minimum in which this path ends, and may not be the lowest.", "eV": {"r²SCAN+rVV10": -0.6, "HSE06-D3(BJ)": -0.65, "rev-vdW-DF2": -0.72, "RPBE": -0.3, "ωB97M-V on a cluster": -0.49}, "agreement": "The slab's 3 methods with dispersion agree on the sign, and span 0.12 eV, or 20% of r²SCAN+rVV10's value. RPBE, without dispersion, has the same sign as r²SCAN+rVV10.", "zero_point_term_to_add_eV": {"r²SCAN+rVV10": 0.01}}], "rate_constants": {"about": "log₁₀ of rates in s⁻¹ over one saddle at one site, by harmonic transition-state theory. Each takes its method's energies, and r²SCAN+rVV10's quantum vibrations of the atoms that the zero-point terms cover, with those under 50 cm⁻¹ raised to that. The spread is that of the methods with dispersion. It isn't the whole error, since tunnelling, other paths, anharmonic motion and the other atoms' entropy are left out. None is given where a barrier is too low for the theory, or from a molecule that the method binds by under 3kT. They haven't been checked against measurements, and aren't rates of growth or etching.", "tables": [{"of": "From the adsorbed complex over the saddle. The molecule can desorb instead, so this doesn't rank gases by how readily they react.", "rates": [{"celsius": 25, "log10_per_second": {"r²SCAN+rVV10": 2.5, "HSE06-D3(BJ)": 0.9, "rev-vdW-DF2": 5.1, "RPBE": 2.1}, "spread_in_decades": 4.2}, {"celsius": 250, "log10_per_second": {"r²SCAN+rVV10": 6.9, "HSE06-D3(BJ)": 6.0, "rev-vdW-DF2": 8.4, "RPBE": 6.7}, "spread_in_decades": 2.4}, {"celsius": 600, "log10_per_second": {"r²SCAN+rVV10": 9.2, "HSE06-D3(BJ)": 8.7, "rev-vdW-DF2": 10.1, "RPBE": 9.1}, "spread_in_decades": 1.4}]}, {"of": "Backwards from the path's end over the saddle.", "rates": [{"celsius": 25, "log10_per_second": {"r²SCAN+rVV10": 5.0, "HSE06-D3(BJ)": 3.3, "rev-vdW-DF2": 7.5, "RPBE": 5.1}, "spread_in_decades": 4.2}, {"celsius": 250, "log10_per_second": {"r²SCAN+rVV10": 8.3, "HSE06-D3(BJ)": 7.3, "rev-vdW-DF2": 9.7, "RPBE": 8.4}, "spread_in_decades": 2.4}, {"celsius": 600, "log10_per_second": {"r²SCAN+rVV10": 10.1, "HSE06-D3(BJ)": 9.5, "rev-vdW-DF2": 10.9, "RPBE": 10.1}, "spread_in_decades": 1.4}]}]}, "notes": ["A separate search over sites and conformers found no product of this equation alone that lies more than 0.05 eV below this path's.", "HSE06-D3(BJ)'s values, and those on a cluster that build on them, are less sure, since the program warned of the saddle (gap may close).", "ωB97M-V on a cluster gave no energy for the saddle. A closed shell or a doublet on the cluster can't stand for the slab's spin."], "states": {"about": "All of these are r²SCAN+rVV10's, unless a key names another method. An atom's number is its place in the cell, and a bonded neighbour is any atom within about 1.3 times the sum of the covalent radii, which at a saddle can be a mere contact. Energies count from the surface before the step, with any arriving gas far away. An imaginary wavenumber is from DFT's curvature along a direction that the optimiser's model gave, so its size is a lower limit. Stiff vibrations are the harmonic ones above 1300 cm⁻¹, of the atoms around the reacting bonds alone. Bader's charges are left out where their basins were doubtful, and on a slab with covalent bonds between like atoms, where their signs can mislead. Löwdin's are on another scale, and are too positive by the electrons that their orbitals miss, as their mean shows. Atoms' moments are Hirshfeld's. A slab's gap and edges are those of the whole thin slab at its k-points, surface states and underside included, so they aren't the material's own. Those points omit Γ, so they can overstate even the slab's gap, and serve only to compare states. The dipole is the whole cell's, and is positive where its positive end is on top.", "in_order": [{"state": "the surface before the step", "is": "a minimum", "lengths_Å": {"Ge49–Ge45": 2.45}, "stiff_vibrations_per_cm": [2030, 2051, 2054], "bonded_neighbours_Å": {"Ge45": "Ge49 2.45, Ge37 2.45, Ge39 2.45, Ge28 2.46", "Ge49": "Ge57 2.43, Ge55 2.43, Ge45 2.45, I84 2.57"}, "loewdin_charges_e": {"Ge45": 0.02, "Ge49": 0.14, "mean of all atoms": 0.03}, "gap_eV": {"r²SCAN+rVV10": 2.06, "HSE06-D3(BJ)": 2.44}, "band_edges_from_the_vacuum_eV": {"r²SCAN+rVV10": {"highest_filled": -5.19, "lowest_empty": -3.12}, "HSE06-D3(BJ)": {"highest_filled": -5.36, "lowest_empty": -2.93}}, "dipole_e_Å": -0.17}, {"state": "the arriving gas", "is": "an atom of I", "bonded_neighbours_Å": {"I85": "none"}, "loewdin_charges_e": {"I85": 0.01, "mean of all atoms": 0.01}, "moments_muB": {"molecule": 1.0, "I85": 1.0}}, {"state": "the adsorbed complex", "is": "a minimum off the path, the lowest that was found with the gas whole, which may lie at another site", "energy_eV": -0.68, "lengths_Å": {"I85–H73": 1.91, "I85–Ge50": 3.63}, "stiff_vibrations_per_cm": [2067, 2068], "bonded_neighbours_Å": {"Ge50": "H73 1.73, Ge58 2.43, Ge56 2.43, Ge46 2.44", "H73": "Ge50 1.73, I85 1.91", "I85": "H73 1.91"}, "loewdin_charges_e": {"Ge50": 0.1, "H73": 0.0, "I85": -0.17, "mean of all atoms": 0.03}, "moments_muB": {"cell": 1.0, "I85": 0.43, "Ge50": 0.23}, "gap_eV": {"r²SCAN+rVV10": 0.5, "HSE06-D3(BJ)": 0.85}, "dipole_e_Å": -0.49, "other_bonds_since_the_reactants": "H73–I85 formed"}, {"state": "the path's start", "is": "a minimum", "energy_eV": -0.6, "lengths_Å": {"Ge49–I85": 4.16, "Ge49–Ge45": 2.46}, "other_bonds_since_the_reactants": "I84–I85 formed"}, {"state": "the saddle", "is": "a saddle", "energy_eV": -0.15, "lengths_Å": {"Ge49–I85": 3.02, "Ge49–Ge45": 2.75}, "angles_deg": {"Ge45–Ge49–I85": 178}, "imaginary_wavenumber_per_cm": 76, "stiff_vibrations_per_cm": [2021, 2096, 2098], "bonded_neighbours_Å": {"Ge45": "Ge28 2.47, Ge39 2.48, Ge37 2.49, Ge49 2.75", "Ge49": "Ge57 2.46, Ge55 2.46, Ge45 2.75, I84 2.56, I85 3.02", "I85": "Ge49 3.02"}, "loewdin_charges_e": {"Ge45": -0.01, "Ge49": 0.16, "I85": -0.32, "mean of all atoms": 0.03}, "moments_muB": {"cell": 1.0, "I85": 0.23}, "gap_eV": {"r²SCAN+rVV10": 0.1, "HSE06-D3(BJ)": 0.24}, "dipole_e_Å": -0.69}, {"state": "the path's end", "is": "a minimum", "energy_eV": -0.6, "lengths_Å": {"Ge49–I85": 2.57, "Ge49–Ge45": 3.94}, "stiff_vibrations_per_cm": [2032, 2046, 2047], "bonded_neighbours_Å": {"Ge45": "Ge37 2.45, Ge39 2.45, Ge28 2.45", "Ge49": "Ge55 2.46, Ge57 2.46, I84 2.55, I85 2.57", "I85": "Ge49 2.57"}, "loewdin_charges_e": {"Ge45": -0.01, "Ge49": 0.23, "I85": -0.12, "mean of all atoms": 0.03}, "moments_muB": {"cell": 1.0, "Ge45": 0.46}, "gap_eV": {"r²SCAN+rVV10": 0.78, "HSE06-D3(BJ)": 1.11}, "dipole_e_Å": -0.32}]}, "structures": {"about": "Positions in Å of the reacting groups and the atoms that hold them, with the vacuum along +z. The minima and saddles are r²SCAN+rVV10's. The slab is periodic in its plane, so two bonded atoms may be printed a cell apart.", "the path's start": "Ge28 6.00 1.41 11.24; Ge37 3.99 -1.43 13.25; Ge39 8.01 -1.43 13.25; Ge45 6.00 -0.02 13.24; Ge49 6.00 1.56 15.12; Ge55 3.95 2.87 15.18; Ge57 8.05 2.87 15.19; I84 6.00 0.28 17.40; I85 5.98 3.14 18.97", "the saddle": "Ge28 6.00 1.37 11.28; Ge37 4.05 -1.38 13.29; Ge39 7.96 -1.38 13.29; Ge45 6.00 0.15 13.43; Ge49 6.00 1.82 15.61; Ge55 3.83 2.92 15.23; Ge57 8.17 2.92 15.23; I84 6.00 -0.17 17.22; I85 6.00 3.59 18.06", "the path's end": "Ge28 6.00 1.39 11.24; Ge37 4.01 -1.42 13.26; Ge39 7.99 -1.42 13.26; Ge45 6.00 0.01 13.26; Ge49 6.00 2.49 16.31; Ge55 3.83 3.05 15.29; Ge57 8.17 3.05 15.29; I84 6.00 0.04 17.02; I85 6.00 3.76 18.55"}, "run_times": ["r²SCAN+rVV10 relaxation, with the learned potential PET-MAD choosing the steps, 9 runs (84 to 85 atoms): 161 to 4,665 s each on 16 vCPUs (AMD EPYC, Intel Xeon, Intel Xeon 6975P-C, Intel Xeon Platinum 8488C).", "r²SCAN+rVV10 single point, with a search for lower electronic states, 12 runs (84 to 85 atoms): 199 to 634 s each on 16 vCPUs (AMD EPYC, AMD EPYC 9755, Intel Xeon, Intel Xeon 6975P-C, Intel Xeon Platinum 8488C).", "search for the step's paths with the learned potential PET-MAD and D3(BJ), 2 runs (85 atoms): 326 to 3,503 s each on 16 vCPUs (AMD EPYC, Intel Xeon).", "starts for a second search with the learned potential PET-MAD and D3(BJ), 2 runs (85 atoms): 112 to 203 s each on 8 vCPUs (AMD EPYC).", "searches for saddles and their ends with a learned potential, and not DFT, 2 runs (85 atoms): 6 to 26 s each on one shared H100.", "single points on a second search's paths with the learned potential PET-MAD and D3(BJ) (85 atoms): 23 s on 4 vCPUs (Intel Xeon).", "r²SCAN+rVV10 relaxation of a molecule in the DFT code, with the learned potential PET-MAD choosing the steps (1 atoms): 49 s on 8 vCPUs (AMD EPYC).", "r²SCAN+rVV10 single point of a molecule in the DFT code, with a search for lower electronic states (1 atoms): 74 s on 8 vCPUs (AMD EPYC).", "r²SCAN+rVV10 search for saddles and their ends in the DFT code, with the learned potential PET-MAD choosing the steps, 2 runs (85 atoms): 2,128 to 3,483 s each on 16 vCPUs (Intel Xeon).", "search for the lowest product with the learned potential PET-MAD and D3(BJ), 2 runs (85 atoms): 114 to 177 s each on 16 vCPUs (AMD EPYC, Intel Xeon).", "rev-vdW-DF2 single point of a molecule in the DFT code, with a search for lower electronic states (1 atoms): 57 s on 8 vCPUs (AMD EPYC).", "RPBE single point of a molecule in the DFT code, with a search for lower electronic states (1 atoms): 26 s on 8 vCPUs (AMD EPYC).", "HSE06-D3(BJ) single point of a molecule in the DFT code, with a search for lower electronic states (1 atoms): 38 s on 8 vCPUs (AMD EPYC).", "rev-vdW-DF2 single point, with a search for lower electronic states, 5 runs (84 to 85 atoms): 94 to 416 s each on 16 vCPUs (AMD EPYC, AMD EPYC 9755, Intel Xeon 6975P-C).", "RPBE single point, with a search for lower electronic states, 5 runs (84 to 85 atoms): 86 to 621 s each on 16 vCPUs (AMD EPYC, AMD EPYC 9755, Intel Xeon 6975P-C).", "HSE06-D3(BJ) single point, with a search for lower electronic states, 5 runs (84 to 85 atoms): 25 to 39 s each on one H100.", "r²SCAN+rVV10 force constants by finite differences in the DFT code, 8 runs (84 to 85 atoms): 1,875 to 5,018 s each on 16 vCPUs (AMD EPYC 9755, Intel Xeon 6975P-C).", "r²SCAN+rVV10 force constants by finite differences in the DFT code (1 atoms): 93 s on 8 vCPUs (AMD EPYC).", "search for open lines to the bond with the learned potential PET-MAD and D3(BJ) (85 atoms): 335 s on 16 vCPUs (AMD EPYC).", "r²SCAN+rVV10 search for a direct attack in the DFT code, with the learned potential PET-MAD choosing the steps, 5 runs (85 atoms): 1,419 to 11,399 s each on 16 vCPUs (AMD EPYC, AMD EPYC 9755, Intel Xeon).", "first guesses at the step's saddles with the learned potential PET-MAD and D3(BJ) (85 atoms): 119 s on 16 vCPUs (AMD EPYC).", "relaxations with a learned potential, and not DFT (85 atoms): 9 s on one shared H100.", "checks of the proposed structures with the learned potential PET-MAD and D3(BJ) (85 atoms): 16 s on 8 vCPUs (AMD EPYC).", "search for an intact product with the learned potential PET-MAD and D3(BJ) (85 atoms): 306 s on 16 vCPUs (AMD EPYC).", "rev-vdW-DF2 single points on 3 structures in the DFT code, with a search for lower electronic states (85 atoms): 1,109 s on 16 vCPUs (AMD EPYC 9755).", "RPBE single points on 3 structures in the DFT code, with a search for lower electronic states (85 atoms): 1,040 s on 16 vCPUs (AMD EPYC 9755).", "HSE06-D3(BJ) single points on 3 structures in the DFT code, with a search for lower electronic states (85 atoms): 114 s on one H100.", "single points of a molecule or a capped cluster in HSE06-D3(BJ), ωB97M-V, r²SCAN+rVV10, in a triple-zeta basis, in the DFT code, 3 runs (30 to 31 atoms): 58 to 166 s each on 16 vCPUs (Intel Xeon 6975P-C).", "single points of a molecule or a capped cluster in HSE06-D3(BJ), ωB97M-V, r²SCAN+rVV10, in a triple-zeta basis, in the DFT code (1 atoms): 7 s on 8 vCPUs (AMD EPYC)."]}